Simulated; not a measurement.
{"formula": "TlAlGeS3", "space_group": "P2_1/m", "property": "point defect", "of": {"defect": "Tl vacancy"}, "method": {"name": "DD-RSH-CAM supercell at one k-point, with the atoms held where r²SCAN left them after a search in PBEsol, and corrected for its size", "program": "VASP 6.6.1, with our DFT code for the band gap and the permittivities, and pydefect 0.10.1 for the correction"}, "notes": ["Charges from +1 to −1 were calculated, in a supercell of 48 atoms whose images lie 10.5 Å apart. There, at one mean-value k-point, away from Γ, VASP relaxed six defect structures with PBEsol, and then, with r²SCAN, the best at each charge that the defect held. A relaxation stops, often at its first step in the second functional, once it is predicted to gain under 4 meV more in the first or 8 meV in the second, and that gain is counted. One that runs out of steps may have up to 50 meV left. The size correction (after Kumagai and Oba) uses a static permittivity of 14 to 29 by axis.", "A shallow level's depth isn't the hybrid's own, since the model takes its mass and permittivity from the study in r²SCAN.", "The remaining notes are on the crystal's structure and ground state.", "With spin–orbit coupling a gap in r²SCAN is usually too narrow, so it needn't be nearer the real one than the gap without."], "caution": "Some of these results are doubtful; see the notes after them.", "structure": {"cell": {"a": 8.073, "b": 3.593, "c": 10.081, "beta": 110.19}, "sites": [["Tl", "2e", 0.2228, 0.25, 0.2556], ["Al", "2e", 0.6257, 0.25, 0.1481], ["Ge", "2e", 0.1456, 0.25, 0.5592], ["S", "2e", 0.152, 0.25, 0.7917], ["S", "2e", 0.5937, 0.25, 0.9055], ["S", "2e", 0.6422, 0.25, 0.3962]], "relaxed_in": "r²SCAN", "starting_structure": "a calculated one from the Open Quantum Materials Database"}, "values": {"host_band_gap_eV": 1.21, "stable_charges": [0, -1], "transition_levels": [{"charges": "0/-1", "above_valence_band_eV": 0.01, "below_conduction_band_eV": 1.2, "kind": "shallow acceptor"}]}, "ground_state": {"method": "r²SCAN", "program": "our DFT code", "energy_above_hull_meV_per_atom": 59, "magnetic_order": "none"}, "notes_on_the_results": {"notes": ["VASP then ran DD-RSH-CAM on two of the defect's structures and on the perfect cell, with the atoms held. Those are the states that were stable in r²SCAN or might become so, and the hybrid hasn't tested any other charge. The valence-band top is the perfect cell's highest level, moved by r²SCAN's step from its k-point to the true top, and the gap of 1.2 eV is DD-RSH-CAM's by our DFT code. These values leave out spin–orbit coupling, which narrows the ground state's gap by 0.20 eV. DD-RSH-CAM's share of exact exchange falls from 100% at short range to 12% at long range, which is the inverse of the crystal's electronic permittivity, and is half way between at 0.4 Å.", "As the Fermi level rises through the gap, the defect's charge goes from 0 to −1. (0/−1) is shallow: no deeper state of its hole was found, and a hydrogen-like model with a calculated band mass of 0.47 free-electron masses binds it by roughly 0.014 eV. No positive state was found to be stable in the gap.", "Counting from the valence-band top, the study from r²SCAN's energies, in HSE06's gap of 1.1 eV, has (0/−1) shallow, about 0.014 eV from the valence-band top by a hydrogen-like model.", "At a charge of −1, its 7 nearest S (at first 3.12 to 3.75 Å away) move by under 0.05 Å on average, its nearest Ge (at first 3.33 Å away) moves about 0.05 Å inwards, its 2 nearest Tl (at first 3.59 Å away) move about 0.25 Å inwards, and its nearest Al (at first 3.77 Å away) moves by under 0.05 Å on average.", "In DD-RSH-CAM some of the charge is in a band at a charge of 0, so that state is left out.", "These further numbers aren't settled. A state at a charge of 0 isn't counted, since some of the charge is in a band. If it is counted, then by DD-RSH-CAM's own states, at 0 and −1, (0/−1) lies 0.26 eV above the valence-band top. The energy of so spread a hole depends on the cell. At its one k-point, the perfect crystal's highest filled level lies 0.17 eV below the valence-band top, and the hole gains up to 0.22 eV by exchange with itself.", "The remaining notes are on the crystal's structure and ground state.", "Without spin–orbit coupling, a narrow gap in r²SCAN of a compound of Sb, Te, Hg or Tl can be too wide as well as too narrow."], "on_the_method": {"known_error": "This sort of defect wasn't checked systematically, but donors' levels deeper than 0.1 eV were 0.4 eV from measured ones on average, and anion vacancies' 0.2 eV."}}, "run_times": {"this_property": ["Our DFT code, r²SCAN DFPT permittivity and Born charges with their ground state (12 atoms, 72 k-points, further k-points of its own for the field's response): 67 s on 16 vCPUs (Intel Xeon).", "Our DFT code, RPA@r²SCAN dielectric matrix at one q-point with its ground state (12 atoms, 3 k-points, 1,145 empty bands, 150 eV screening cutoff): 29 s on 16 vCPUs (Intel Xeon).", "Our DFT code, DD-RSH-CAM single point (12 atoms, 70 k-points): 3.5 min on 16 vCPUs (Intel Xeon).", "Our DFT code, DD-RSH-CAM's screened stand-in single point with band energies (12 atoms, 70 k-points, bands at 5 k-points): 4.3 min on 16 vCPUs (Intel Xeon).", "Our DFT code, r²SCAN single point, 2 runs (12 atoms): 10 s (40 k-points) and 19 s (144 k-points) on 4 vCPUs (Intel Xeon).", "Our DFT code, HSE06 single point with band energies (12 atoms, 70 k-points, bands at 5 k-points): 5.9 min on 16 vCPUs (Intel Xeon).", "Our DFT code, r²SCAN single point with band energies (12 atoms, 70 k-points, bands at 4 k-points): 11 s on 4 vCPUs (Intel Xeon).", "Our DFT code, r²SCAN DFPT Γ-point phonons, permittivity and Born charges with their ground state (12 atoms, 72 k-points, further k-points of its own for the field's response): 58 s on 16 vCPUs (AMD EPYC).", "Our DFT code, r²SCAN DFPT Γ-point phonons with their ground state (12 atoms, 336 k-points): 74 s on 16 vCPUs (Intel Xeon).", "pydefect, finite-size charge corrections, 6 runs: 2 s each on 4 vCPUs, summing to 12 s.", "Its runs, timed or not, include those on the perfect crystal, and the semilocal search for the defect's structures."]}}